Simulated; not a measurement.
{"formula": "Mn3P2", "space_group": "Pnma", "property": "relaxed structure and formation energy", "method": {"name": "r²SCAN", "program": "dft", "known_error": "On magnetic metals in our tests, it missed measured formation enthalpies by 0.08 eV per atom and volumes by 2% on average. Its competing phases and elements may have used any of our builds. Put on one zero, their energies agreed within 0.13 meV per atom in nine of ten, but about one magnetic run in fifty ended in another state."}, "notes": ["A learned potential took the relaxation's first steps, and DFT finished it. No distortion of lower symmetry was looked for, except any that an order of spins or orbitals brings, so the crystal may be unstable against one.", "The hull is built from a list of measured and predicted phases of these elements, in the same method. Most of those were relaxed by a learned potential and then loosely by DFT, which in a few left the potential's cell as it was.", "In our tests the cohesive energies of 22 transition metals missed by 0.4 eV per atom on average, and a compound carries its elements' errors in proportion.", "The states at the Fermi level are averaged over about 0.1 eV.", "A label such as Mn1 counts that element's sites, in the structure's order.", "The formation energy is relative to antiferromagnetic δ-Mn (lower in r²SCAN than its usual form) and black P (measured enthalpies usually start from red P or else from white P, which lies higher).", "r²SCAN can give a metal moments that are too large, or that the real one lacks, and can choose the wrong order.", "r²SCAN's large moments on Mn made several metals' volumes over 5% too large in our tests."], "structure": {"cell": {"a": 8.96, "b": 3.398, "c": 9.34}, "sites": [["Mn", "4c", 0.0544, 0.25, 0.1297], ["Mn", "4c", 0.2172, 0.25, 0.7923], ["Mn", "4c", 0.3708, 0.25, 0.0533], ["P", "4c", 0.3134, 0.25, 0.4841], ["P", "4c", 0.4852, 0.25, 0.8216]], "relaxed_in": "r²SCAN", "before_relaxation": {"source": "a calculated one from the Alexandria database", "space_group": "Pnma", "cell": {"a": 8.752, "b": 3.164, "c": 8.759}, "sites": [["Mn", "4c", 0.0423, 0.25, 0.1267], ["Mn", "4c", 0.2128, 0.25, 0.7931], ["Mn", "4c", 0.3773, 0.25, 0.0581], ["P", "4c", 0.3043, 0.25, 0.4943], ["P", "4c", 0.4709, 0.25, 0.8218]]}}, "values": {"formation_energy_eV_per_atom": -0.55, "energy_above_hull_meV_per_atom": 5, "cohesive_energy_eV_per_atom": 3.84, "band_gap_eV": 0.0, "states_at_fermi_level_per_eV_per_atom": 0.38, "unenhanced_sommerfeld_coefficient_mJ_per_K2_per_mol_of_atoms": 0.89, "density_g_per_cm3": 5.3, "volume_Å3_per_atom": 14.22, "magnetic_order": "antiferromagnetic", "kind_of_order_is_decided_in_this_method": true, "net_moment_μB_per_formula_unit": 0.0, "dimensions_of_bonding": 3, "is_polar": false, "nearest_neighbours_Å": {"Mn–P": 2.34}, "neighbours": {"Mn1": "5 P (1 at 2.41, 2 at 2.48 and 2 at 2.50 Å) and 7 Mn (1 at 2.92, 4 at 3.06 and 2 at 3.12 Å)", "Mn2": "5 P (4 at 2.34 to 2.48 and 1 at 3.01 Å) and 7 Mn (1 at 2.80, 2 at 2.91 and 4 at 3.06 Å)", "Mn3": "5 P (1 at 2.39, 2 at 2.43 and 2 at 2.46 Å) and 6 Mn at 2.80 to 3.04 Å", "P1": "8 Mn (7 at 2.41 to 2.48 and 1 at 3.01 Å)", "P2": "7 Mn at 2.34 to 2.50 Å"}, "lowest_mixture_of_other_formulas": [{"formula": "Mn2P", "space_group": "Pnma", "share_of_atoms": 0.6, "formation_energy_eV_per_atom": -0.553, "structure_is_by_analogy": true}, {"formula": "MnP", "space_group": "Pnma", "share_of_atoms": 0.4, "formation_energy_eV_per_atom": -0.558, "structure_is_from": "the Materials Project"}], "energy_above_that_mixture_meV_per_atom": 5}, "measured": ["Measured on Mn3P2 (phase not stated): density 5.12 g/cm³ (291 K)."], "notes_on_the_results": {"notes": ["Through its 5 P, Mn1 shares edges with 11 Mn, and corners with 11 Mn (Mn–P–Mn 126 to 157°). Through its 5 P, Mn2 shares a face with 1 Mn, edges with 7 Mn, and corners with 16 Mn (Mn–P–Mn 86 to 157°). Through its 5 P, Mn3 shares a face with 1 Mn, edges with 8 Mn, and corners with 13 Mn (Mn–P–Mn 126 to 154°).", "Another structure of this formula, one built by analogy with a form of Mn₃As₂, in space group C2/m, lies 5 meV per atom below the crystal. That structure has a formation energy of −0.556 eV per atom and 13.6 Å³ per atom, and is listed with 10 atoms in its primitive cell. On its own mesh of k-points, that structure's gap is zero in r²SCAN (a full calculation may find another magnetic order, and a gap that differs by about 1 eV).", "The Mn₂P in the mixture lies 18 meV per atom below a measured form, which is in space group P-62m (COD 1539073)."]}, "run_times": {"relaxation_and_ground_state": ["The learned potential PET-OMat, first guess at the structure, which DFT may not use (20 atoms): 11 s on 4 vCPUs (AMD EPYC).", "r²SCAN single point, 3 runs (20 atoms): from 21 s (40 k-points, spin-polarised) to 36 s (32 k-points, spin-polarised) on 4 vCPUs (Intel Xeon), summing to 84 s.", "r²SCAN single point, 62 runs (spin-polarised): from 6 s (20 atoms, 126 k-points, light settings) to 56 s (40 atoms, 72 k-points, light settings) on 16 vCPUs, summing to 23 min.", "r²SCAN relaxation, 12 runs (spin-polarised): from 12 s (20 atoms, 144 k-points, 2 steps) to 2.9 min (40 atoms, 80 k-points, 7 steps) on 16 vCPUs, summing to 15 min.", "r²SCAN single point with band energies (20 atoms, 320 k-points, bands at 165 k-points, spin-polarised): 2.5 min on 16 vCPUs (Intel Xeon).", "Together these used 11 vCPU-hours."]}}